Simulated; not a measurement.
{"formula": "MnCo3Pt12", "space_group": "P4/mmm", "property": "plasma frequency and Fermi velocity", "method": {"name": "r²SCAN", "program": "The DFT code and BoltzTraP2 26.3.1", "known_error": "In our tests on 28 metals, its plasma frequencies missed the measured ones by 13% in the median and were mostly too high, most of all in the magnets Fe and FeSn, at 1.7 and 2.6 times the measured."}, "notes": ["BoltzTraP2 interpolated the bands from 10404 irreducible k-points. The sums over the Fermi surface are at 300 K, without spin–orbit coupling. The plasma frequency is Drude's, unscreened. All electrons are taken to have one mean free path λ, which isn't calculated. Correlations that make electrons heavier are left out.", "These are the figures of the magnetic order that is given, and can change much with that order.", "The remaining notes are on the crystal's structure and ground state.", "r²SCAN puts the magnetic metals Cr, Fe and Co too low in energy beside many of their compounds, so one that has been made can seem unstable, most of all where that element is among its competing phases.", "r²SCAN can give a metal moments that are too large, or that the real one lacks, and can choose the wrong order."], "values": {"plasma_frequency_eV": 5.6, "rms_fermi_velocity_1e5_m_per_s": 4.74, "resistivity_times_mean_free_path_1e-16_ohm_m2": 8.46, "lowest_plasma_frequency_eV": 5.28, "highest_plasma_frequency_eV": 5.75, "resistivity_times_mean_free_path_along_best_axis_1e-16_ohm_m2": 8.03, "resistivity_times_mean_free_path_along_worst_axis_1e-16_ohm_m2": 9.5, "spin_polarisation_of_current_percent": 22}, "structure": {"cell": {"a": 3.879, "c": 15.542}, "sites": [["Mn", "1a", 0, 0, 0], ["Co", "1b", 0, 0, 0.5], ["Co", "2g", 0, 0, 0.2518], ["Pt", "1c", 0.5, 0.5, 0], ["Pt", "1d", 0.5, 0.5, 0.5], ["Pt", "2h", 0.5, 0.5, 0.2516], ["Pt", "4i", 0, 0.5, 0.1274], ["Pt", "4i", 0, 0.5, 0.3759]], "relaxed_in": "r²SCAN", "starting_structure": "a calculated one from the Alexandria database"}, "ground_state": {"method": "r²SCAN", "program": "dft", "energy_above_hull_meV_per_atom": 3, "magnetic_order": "ferromagnetic"}, "notes_on_the_results": {"notes": ["The plasma frequency is 5.75 eV in the ab plane and 5.28 along c, with a root mean square of 5.60.", "The resistivity times λ is 8.03 × 10⁻¹⁶ Ω m² in the ab plane and 9.50 along c, with a harmonic mean of 8.46.", "The mean plasma frequency is 4.38 eV for the majority spin and 3.49 eV for the minority spin, which add in squares. In these sums the two spins have 0.38 and 0.40 states per eV and atom, with root-mean-square velocities of 5.29 and 4.15 × 10⁵ m/s. With one relaxation time, the current's spin polarisation is 22%, in favour of the majority spin."]}, "run_times": {"this_property": ["r²SCAN single point with band energies, 81 runs (16 atoms, 864 k-points, spin-polarised): from 47 s (bands at 200 k-points) to 2.5 min (bands at 254 k-points) on 16 vCPUs, summing to 1.7 h.", "BoltzTraP2, band interpolation and Boltzmann transport, 5 runs (16 atoms, 29 bands): from 8 s (44 irreducible k-points) to 36 s (1,467 irreducible k-points) on 4 vCPUs (Intel Xeon), summing to 87 s.", "BoltzTraP2, band interpolation and Boltzmann transport, 2 runs (16 atoms, 30 bands): 2.1 min (3,876 irreducible k-points) and 11 min (10,404 irreducible k-points) on 32 vCPUs.", "Together these used 35 vCPU-hours."]}}